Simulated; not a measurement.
{"material": "LaScO₃/LaLuO₃ on BaSnO₃(001)", "family": "junctions of perovskite oxides", "design": {"substrate": "BaSnO3", "face": "001", "first": "LaScO3", "second": "LaLuO3"}, "junction": "LaScO₃/LaLuO₃ on BaSnO₃(001)", "structure": "perovskite", "substrate": "BaSnO₃", "face": "(001)", "method": {"program": "dft", "version": "0.2.0 for most permittivities and relaxations of superlattices", "settings": "PAW at 520 eV. Each layer is relaxed in r²SCAN as a strained bulk crystal. Its band edges are those of a dielectric-dependent hybrid, which is PBE0 with its share of exact exchange set once to the inverse of the layer's electronic permittivity in r²SCAN. r²SCAN adds the shifts from a finer k-mesh and from spin–orbit coupling. The potentials at the atoms of an r²SCAN superlattice line up the two layers, whose middles are held while the interfaces relax, and the barriers are the mean of its two interfaces'."}, "check_against_measurements": {"summary": "The barrier for holes was compared with five measured junctions (Schafranek et al., 2011; Treske et al., 2015; Baniecki et al., 2017; Kim et al., 2019; Hoffmann et al., 2026), which are too few for a verdict. Two of the five are photoemission values that their authors think 0.3 and 0.4 eV too small, and two more junctions were left out since laboratories disagree. Its mean error was 0.58 eV in a value, more than the measured values' mean size of 0.34 eV, and 0.43 eV in a change between two junctions, which beats predicting no change (0.73 eV) only through one of the five. Two barriers calculated as 1.1 eV were measured as 0.16 and 0.30 eV, and one calculated as −0.54 eV as 0.15 eV. HSE06, which hadn't been chosen beforehand, did better on the same five, with 0.37 eV in a value and 0.16 eV in a change. The barrier for electrons did worse than predicting no change, with a mean error of 1.2 eV on six junctions, whose values were derived from valence offsets and gaps, or from tunnelling fits that their authors call underestimates (Kim et al., 2017 and 2019; Cho et al., 2021). Alloys and the gaps are unchecked.", "properties": {"barrier for holes": {"bar": "missed, with too few cases, an error in a change of 0.43 eV, against a bar of 0.35 and 0.73 for predicting no change, and an error in a value of 0.58 eV, against a bar of 0.17", "least_change_taken_as_resolved": "0.75 eV"}}, "failed": {"barrier for electrons": "an error in a change of 0.83 eV, against a bar of 0.13 and 0.27 for predicting no change"}}, "warnings": "An alloy is one small ordered cell, the interfaces are undoped, and the atoms don't vibrate. Whether a layer could be grown, or would relax its strain, separate or take another structure, is untested. Each bulk layer keeps a centre of inversion, so a ferroelectric is calculated unpolarised. The superlattice's free planes can polarise. In five junctions with a titanate, barring their moves in the plane changed the r²SCAN line-up by up to 0.05 eV. Relaxed in the DFT code's r²SCAN, eleven alloys' lattice constants lay from 0.1% below to 0.8% above the interpolated ones, so an alloy's strains can be out by that much. Two B cations in equal amounts are in rock-salt order, whose gap may be far from a random alloy's. The layers share an AO plane at one interface and a BO₂ plane at the other, and the barriers are the mean of the two. Those planes leave no charge even where the cations' valences differ, so any electron gas is left out.", "definitions": "The barrier for electrons is the second layer's conduction edge less the first's, and that for holes is the first's valence edge less the second's. Of the four methods, the last is the result, and the only one that the check against measurements speaks of. The substrate only sets the lattice in the plane. Strain is positive under tension, against a lattice that in an alloy is interpolated linearly between calculated ones.", "barriers_from_the_first_layer_into_the_second_eV": {"r²SCAN": {"electrons": 0.734, "holes": -0.472}, "HSE06": {"electrons": 0.78, "holes": -0.133}, "dielectric-dependent hybrid": {"electrons": 0.838, "holes": -0.074}, "that hybrid with spin–orbit coupling": {"electrons": 0.837, "holes": -0.273}}, "calculated_alignment": "staggered (type II)", "layers": [{"material": "LaScO₃", "is_an_ordered_model_of_an_alloy": false, "strains_along_the_cell_vectors_in_the_plane_percent": [1.9, 1.9], "principal_strains_in_the_plane_percent": [1.9, 1.9], "strain_along_the_growth_percent": -1.56, "mean_bonds_A": {"Sc–O": 2.123}, "mean_B_O_B_angles_degrees": {"in the plane": 149.8, "across the plane": 145.2}, "electronic_permittivity_r2scan": 4.63, "share_of_exact_exchange": 0.216, "orbitals_of_the_edges_r2scan": {"valence": {"O 2p": 0.976, "La 5p": 0.006, "La 5d": 0.01}, "conduction": {"O 2p": 0.02, "Sc 3d": 0.629, "La 5d": 0.094, "La 4f": 0.256}}, "gap_eV": {"r²SCAN": 4.322, "HSE06": 5.653, "dielectric-dependent hybrid": 6.05, "that hybrid with spin–orbit coupling": 6.044}, "structure_before_relaxing_A": {"symbols": ["O", "O", "O", "O", "O", "O", "O", "O", "O", "O", "O", "O", "Sc", "Sc", "Sc", "Sc", "La", "La", "La", "La"], "cell": [[5.842, 0.0, 0.0], [0.0, 5.842, 0.0], [0.0, 0.0, 8.015902]], "positions": [[1.31445, 1.60655, -0.200415], [4.23545, 1.31445, 0.200415], [1.60655, 4.52755, -0.200415], [4.52755, 4.23545, 0.200415], [0.292075, 0.0, 2.003976], [2.628925, 2.921, 2.003976], [1.31445, 1.60655, 4.208366], [4.23545, 1.31445, 3.807537], [1.60655, 4.52755, 4.208366], [4.52755, 4.23545, 3.807537], [-0.292075, 0.0, 6.011927], [3.213075, 2.921, 6.011927], [0.0, 0.0, 0.0], [2.921, 2.921, 0.0], [0.0, 0.0, 4.007951], [2.921, 2.921, 4.007951], [2.921, 0.0, 2.003976], [0.0, 2.921, 2.003976], [2.921, 0.0, 6.011927], [0.0, 2.921, 6.011927]]}, "structure_after_relaxing_A": {"symbols": ["O", "O", "O", "O", "O", "O", "O", "O", "O", "O", "O", "O", "Sc", "Sc", "Sc", "Sc", "La", "La", "La", "La"], "cell": [[5.842, 0.0, 0.0], [0.0, 5.842, 0.0], [0.0, 0.0, 7.980594]], "positions": [[1.202658, 1.730012, 7.565285], [4.123658, 1.190988, 0.415309], [1.718342, 4.651012, 7.565285], [4.639342, 4.111988, 0.415309], [0.591593, 0.203109, 1.995149], [2.329407, 3.124109, 1.995149], [1.202658, 1.730012, 4.405606], [4.123658, 1.190988, 3.574988], [1.718342, 4.651012, 4.405606], [4.639342, 4.111988, 3.574988], [5.250407, -0.203109, 5.985446], [3.512593, 2.717891, 5.985446], [0.0, -0.0, 0.0], [2.921, 2.921, 0.0], [0.0, -0.0, 3.990297], [2.921, 2.921, 3.990297], [2.967353, -0.247521, 1.995149], [-0.046353, 2.673479, 1.995149], [2.874647, 0.247521, 5.985446], [0.046353, 3.168521, 5.985446]]}}, {"material": "LaLuO₃", "is_an_ordered_model_of_an_alloy": false, "strains_along_the_cell_vectors_in_the_plane_percent": [-1.23, -1.23], "principal_strains_in_the_plane_percent": [-1.23, -1.23], "strain_along_the_growth_percent": 1.19, "mean_bonds_A": {"Lu–O": 2.201}, "warning": "The spin–orbit shift of a valence edge with Lu 4f in it is r²SCAN's, and is too large. In LaLuO₃ the DFT code gives 0.21 eV in r²SCAN, and 0.04 eV in the hybrid itself.", "mean_B_O_B_angles_degrees": {"in the plane": 142.5, "across the plane": 141.6}, "electronic_permittivity_r2scan": 4.37, "share_of_exact_exchange": 0.229, "orbitals_of_the_edges_r2scan": {"valence": {"O 2p": 0.665, "Lu 5p": 0.006, "Lu 4f": 0.29, "La 5p": 0.005, "La 5d": 0.025, "La 4f": 0.008}, "conduction": {"O 2p": 0.018, "Lu 5d": 0.311, "La 5d": 0.125, "La 4f": 0.546}}, "gap_eV": {"r²SCAN": 4.585, "HSE06": 6.299, "dielectric-dependent hybrid": 6.814, "that hybrid with spin–orbit coupling": 6.608}, "structure_before_relaxing_A": {"symbols": ["O", "O", "O", "O", "O", "O", "O", "O", "O", "O", "O", "O", "Lu", "Lu", "Lu", "Lu", "La", "La", "La", "La"], "cell": [[5.842, 0.0, 0.0], [0.0, 5.842, 0.0], [0.0, 0.0, 8.42756]], "positions": [[1.31445, 1.60655, -0.210691], [4.23545, 1.31445, 0.210691], [1.60655, 4.52755, -0.210691], [4.52755, 4.23545, 0.210691], [0.292097, 0.0, 2.10689], [2.628903, 2.921, 2.10689], [1.31445, 1.60655, 4.424471], [4.23545, 1.31445, 4.003089], [1.60655, 4.52755, 4.424471], [4.52755, 4.23545, 4.003089], [-0.292097, 0.0, 6.32067], [3.213097, 2.921, 6.32067], [0.0, 0.0, 0.0], [2.921, 2.921, 0.0], [0.0, 0.0, 4.21378], [2.921, 2.921, 4.21378], [2.921, 0.0, 2.10689], [0.0, 2.921, 2.10689], [2.921, 0.0, 6.32067], [0.0, 2.921, 6.32067]]}, "structure_after_relaxing_A": {"symbols": ["O", "O", "O", "O", "O", "O", "O", "O", "O", "O", "O", "O", "Lu", "Lu", "Lu", "Lu", "La", "La", "La", "La"], "cell": [[5.842, 0.0, 0.0], [0.0, 5.842, 0.0], [0.0, 0.0, 8.464541]], "positions": [[1.153194, 1.770396, 7.916285], [4.074194, 1.150604, 0.548256], [1.767806, 4.691396, 7.916285], [4.688806, 4.071604, 0.548256], [0.687268, 0.267936, 2.116135], [2.233732, 3.188936, 2.116135], [1.153194, 1.770396, 4.780526], [4.074194, 1.150604, 3.684014], [1.767806, 4.691396, 4.780526], [4.688806, 4.071604, 3.684014], [5.154732, -0.267936, 6.348405], [3.608268, 2.653064, 6.348405], [0.0, 0.0, -0.0], [2.921, 2.921, -0.0], [-0.0, 0.0, 4.23227], [2.921, 2.921, 4.23227], [3.003494, -0.259789, 2.116135], [-0.082494, 2.661211, 2.116135], [2.838506, 0.259789, 6.348405], [0.082494, 3.180789, 6.348405]]}}], "superlattice": {"thicknesses_A": {"LaLuO₃": 23.3, "LaScO₃": 25.9}, "atoms_held": [1, 3, 6, 8, 11, 14, 17, 20, 23, 26, 29, 31, 34, 36, 39, 42, 45, 48, 51, 53, 56, 59, 63, 66, 70, 73, 76, 79, 82, 85, 89, 92, 95, 98, 102, 105, 108, 111, 115, 118], "structure_before_relaxing_A": {"symbols": ["O", "O", "O", "O", "O", "O", "O", "O", "O", "O", "O", "O", "O", "O", "O", "O", "O", "O", "O", "O", "O", "O", "O", "O", "O", "O", "O", "O", "O", "O", "O", "O", "O", "Lu", "Lu", "Lu", "Lu", "Lu", "Lu", "Lu", "Lu", "Lu", "Lu", "Lu", "La", "La", "La", "La", "La", "La", "La", "La", "La", "La", "La", "O", "O", "O", "O", "O", "O", "O", "O", "O", "O", "O", "O", "O", "O", "O", "O", "O", "O", "O", "O", "O", "O", "O", "O", "O", "O", "O", "O", "O", "O", "O", "O", "O", "O", "O", "O", "O", "O", "O", "Sc", "Sc", "Sc", "Sc", "Sc", "Sc", "Sc", "Sc", "Sc", "Sc", "Sc", "Sc", "Sc", "La", "La", "La", "La", "La", "La", "La", "La", "La", "La", "La", "La", "La"], "cell": [[5.842, 0.0, 0.0], [0.0, 5.842, 0.0], [0.0, 0.0, 49.214418]], "positions": [[1.153194, 1.770396, 48.666163], [1.153194, 1.770396, 7.916285], [1.153194, 1.770396, 16.380826], [4.074194, 1.150604, 9.012797], [4.074194, 1.150604, 17.477338], [1.767806, 4.691396, 48.666163], [1.767806, 4.691396, 7.916285], [1.767806, 4.691396, 16.380826], [4.688806, 4.071604, 9.012797], [4.688806, 4.071604, 17.477338], [0.687268, 0.267936, 2.116135], [0.687268, 0.267936, 10.580676], [0.687268, 0.267936, 19.045217], [2.233732, 3.188936, 2.116135], [2.233732, 3.188936, 10.580676], [2.233732, 3.188936, 19.045217], [1.153194, 1.770396, 4.780526], [1.153194, 1.770396, 13.245067], [1.153194, 1.770396, 21.709608], [4.074194, 1.150604, 3.684014], [4.074194, 1.150604, 12.148555], [4.074194, 1.150604, 20.613096], [1.767806, 4.691396, 4.780526], [1.767806, 4.691396, 13.245067], [1.767806, 4.691396, 21.709608], [4.688806, 4.071604, 3.684014], [4.688806, 4.071604, 12.148555], [4.688806, 4.071604, 20.613096], [5.154732, 5.574064, 6.348405], [5.154732, 5.574064, 14.812946], [3.608268, 2.653064, 6.348405], [3.608268, 2.653064, 14.812946], [3.608268, 2.653064, 23.277487], [-0.0, -0.0, 0.0], [-0.0, -0.0, 8.464541], [-0.0, -0.0, 16.929082], [2.921, 2.921, 8.464541], [2.921, 2.921, 16.929082], [-0.0, -0.0, 4.23227], [-0.0, -0.0, 12.696811], [-0.0, -0.0, 21.161352], [2.921, 2.921, 4.23227], [2.921, 2.921, 12.696811], [2.921, 2.921, 21.161352], [3.003494, 5.582211, 2.116135], [3.003494, 5.582211, 10.580676], [3.003494, 5.582211, 19.045217], [5.759506, 2.661211, 2.116135], [5.759506, 2.661211, 10.580676], [5.759506, 2.661211, 19.045217], [2.838506, 0.259789, 6.348405], [2.838506, 0.259789, 14.812946], [0.082494, 3.180789, 6.348405], [0.082494, 3.180789, 14.812946], [0.082494, 3.180789, 23.277487], [1.202658, 1.730012, 24.857327], [1.202658, 1.730012, 32.837921], [1.202658, 1.730012, 40.818515], [4.123658, 1.190988, 25.687945], [4.123658, 1.190988, 33.668539], [4.123658, 1.190988, 41.649133], [4.123658, 1.190988, 0.415309], [1.718342, 4.651012, 24.857327], [1.718342, 4.651012, 32.837921], [1.718342, 4.651012, 40.818515], [4.639342, 4.111988, 25.687945], [4.639342, 4.111988, 33.668539], [4.639342, 4.111988, 41.649133], [4.639342, 4.111988, 0.415309], [0.591593, 0.203109, 27.267785], [0.591593, 0.203109, 35.248379], [0.591593, 0.203109, 43.228973], [2.329407, 3.124109, 27.267785], [2.329407, 3.124109, 35.248379], [2.329407, 3.124109, 43.228973], [1.202658, 1.730012, 29.678242], [1.202658, 1.730012, 37.658836], [1.202658, 1.730012, 45.63943], [4.123658, 1.190988, 28.847624], [4.123658, 1.190988, 36.828218], [4.123658, 1.190988, 44.808812], [1.718342, 4.651012, 29.678242], [1.718342, 4.651012, 37.658836], [1.718342, 4.651012, 45.63943], [4.639342, 4.111988, 28.847624], [4.639342, 4.111988, 36.828218], [4.639342, 4.111988, 44.808812], [5.250407, 5.638891, 23.277488], [5.250407, 5.638891, 31.258082], [5.250407, 5.638891, 39.238676], [5.250407, 5.638891, 47.21927], [3.512593, 2.717891, 31.258082], [3.512593, 2.717891, 39.238676], [3.512593, 2.717891, 47.21927], [0.0, -0.0, 25.272636], [0.0, -0.0, 33.25323], [0.0, -0.0, 41.233824], [2.921, 2.921, 25.272636], [2.921, 2.921, 33.25323], [2.921, 2.921, 41.233824], [2.921, 2.921, -0.0], [0.0, -0.0, 29.262933], [0.0, -0.0, 37.243527], [0.0, -0.0, 45.224121], [2.921, 2.921, 29.262933], [2.921, 2.921, 37.243527], [2.921, 2.921, 45.224121], [2.967353, 5.594479, 27.267785], [2.967353, 5.594479, 35.248379], [2.967353, 5.594479, 43.228973], [5.795647, 2.673479, 27.267785], [5.795647, 2.673479, 35.248379], [5.795647, 2.673479, 43.228973], [2.874647, 0.247521, 23.277488], [2.874647, 0.247521, 31.258082], [2.874647, 0.247521, 39.238676], [2.874647, 0.247521, 47.21927], [0.046353, 3.168521, 31.258082], [0.046353, 3.168521, 39.238676], [0.046353, 3.168521, 47.21927]]}, "structure_after_relaxing_A": {"symbols": ["O", "O", "O", "O", "O", "O", "O", "O", "O", "O", "O", "O", "O", "O", "O", "O", "O", "O", "O", "O", "O", "O", "O", "O", "O", "O", "O", "O", "O", "O", "O", "O", "O", "Lu", "Lu", "Lu", "Lu", "Lu", "Lu", "Lu", "Lu", "Lu", "Lu", "Lu", "La", "La", "La", "La", "La", "La", "La", "La", "La", "La", "La", "O", "O", "O", "O", "O", "O", "O", "O", "O", "O", "O", "O", "O", "O", "O", "O", "O", "O", "O", "O", "O", "O", "O", "O", "O", "O", "O", "O", "O", "O", "O", "O", "O", "O", "O", "O", "O", "O", "O", "Sc", "Sc", "Sc", "Sc", "Sc", "Sc", "Sc", "Sc", "Sc", "Sc", "Sc", "Sc", "Sc", "La", "La", "La", "La", "La", "La", "La", "La", "La", "La", "La", "La", "La"], "cell": [[5.842, 0.0, 0.0], [0.0, 5.842, 0.0], [0.0, 0.0, 49.214418]], "positions": [[1.203622, 1.800414, 48.796906], [1.153194, 1.770396, 7.916285], [1.157049, 1.769438, 16.375974], [4.074194, 1.150604, 9.012797], [4.079597, 1.159891, 17.486429], [1.793207, 4.666288, 48.800808], [1.767806, 4.691396, 7.916285], [1.763849, 4.690486, 16.376179], [4.688806, 4.071604, 9.012797], [4.683205, 4.080955, 17.486633], [0.674224, 0.267193, 2.150394], [0.687268, 0.267936, 10.580676], [0.693509, 0.276008, 19.042735], [2.257427, 3.177188, 2.094475], [2.233732, 3.188936, 10.580676], [2.227953, 3.196323, 19.042985], [1.150736, 1.776407, 4.781143], [1.153194, 1.770396, 13.245067], [1.135296, 1.79308, 21.708111], [4.06663, 1.149914, 3.674606], [4.074194, 1.150604, 12.148555], [4.072774, 1.153908, 20.627661], [1.763914, 4.692061, 4.773572], [1.767806, 4.691396, 13.245067], [1.788054, 4.715702, 21.705466], [4.688981, 4.074283, 3.67185], [4.688806, 4.071604, 12.148555], [4.692564, 4.073524, 20.630304], [5.147864, 5.574006, 6.353445], [5.154732, 5.574064, 14.812946], [3.608715, 2.653322, 6.343884], [3.608268, 2.653064, 14.812946], [3.558036, 2.685638, 23.27038], [0.015559, 0.009003, 0.068801], [0.0, 0.0, 8.464541], [0.001487, 0.003581, 16.929919], [2.921, 2.921, 8.464541], [2.919205, 2.924722, 16.929893], [-0.012172, 0.006398, 4.244061], [0.0, 0.0, 12.696811], [0.014665, 0.005531, 21.156181], [2.923175, 2.921772, 4.224721], [2.921, 2.921, 12.696811], [2.905594, 2.927112, 21.155294], [2.991233, 5.586215, 2.095667], [3.003494, 5.582211, 10.580676], [3.009028, 5.588099, 19.053042], [5.763808, 2.679781, 2.100804], [5.759506, 2.661211, 10.580676], [5.752764, 2.666236, 19.052855], [2.832598, 0.260974, 6.345364], [2.838506, 0.259789, 14.812946], [0.08328, 3.181139, 6.349026], [0.082494, 3.180789, 14.812946], [0.059786, 3.170938, 23.297944], [1.213327, 1.713361, 24.856479], [1.202658, 1.730012, 32.837921], [1.204232, 1.730397, 40.817818], [4.130733, 1.190072, 25.704153], [4.123658, 1.190988, 33.668539], [4.125397, 1.191004, 41.648015], [4.063588, 1.210804, 0.520144], [1.708904, 4.634915, 24.85834], [1.718342, 4.651012, 32.837921], [1.719426, 4.650247, 40.81902], [4.633323, 4.110751, 25.702808], [4.639342, 4.111988, 33.668539], [4.641209, 4.112305, 41.646737], [4.627419, 4.077378, 0.52749], [0.587279, 0.196073, 27.266386], [0.591593, 0.203109, 35.248379], [0.595776, 0.204832, 43.226244], [2.333885, 3.115727, 27.266107], [2.329407, 3.124109, 35.248379], [2.334612, 3.125244, 43.233914], [1.199402, 1.728468, 29.675226], [1.202658, 1.730012, 37.658836], [1.21451, 1.727061, 45.644526], [4.120458, 1.183071, 28.85323], [4.123658, 1.190988, 36.828218], [4.13563, 1.203261, 44.803686], [1.721147, 4.649471, 29.674513], [1.718342, 4.651012, 37.658836], [1.719909, 4.650377, 45.641332], [4.641938, 4.103992, 28.85344], [4.639342, 4.111988, 36.828218], [4.639173, 4.117261, 44.795975], [5.205736, 5.607768, 23.27043], [5.251918, 5.636491, 31.258686], [5.250407, 5.638891, 39.238676], [5.229077, 5.625899, 47.198674], [3.510709, 2.715366, 31.258674], [3.512593, 2.717891, 39.238676], [3.532634, 2.712694, 47.246732], [-0.01526, -0.006776, 25.268981], [0.0, 0.0, 33.25323], [0.001546, 0.000666, 41.232854], [2.933402, 2.915816, 25.269063], [2.921, 2.921, 33.25323], [2.922464, 2.92158, 41.235645], [2.907917, 2.931647, 0.064346], [-0.001523, -0.005116, 29.26264], [0.0, 0.0, 37.243527], [0.001141, 1e-05, 45.218992], [2.92158, 2.91631, 29.262678], [2.921, 2.921, 37.243527], [2.932905, 2.926857, 45.234293], [2.96142, 5.588862, 27.273777], [2.967353, 5.594479, 35.248379], [2.970722, 5.595604, 43.22885], [5.798795, 2.666492, 27.273815], [5.795647, 2.673479, 35.248379], [5.799449, 2.675272, 43.225412], [2.857617, 0.252159, 23.29834], [2.875742, 0.245499, 31.25846], [2.874647, 0.247521, 39.238676], [2.877264, 0.264693, 47.215189], [0.044931, 3.166214, 31.258618], [0.046353, 3.168521, 39.238676], [0.057856, 3.168897, 47.207792]]}}, "run_times": ["r²SCAN relaxation of a strained layer in the DFT code, 4 runs (20 atoms): 30 to 85 s each on 16 vCPUs (AMD EPYC).", "r²SCAN bands and permittivity of a strained layer in the DFT code, 2 runs (20 atoms): 67 to 155 s each on 16 vCPUs (AMD EPYC).", "r²SCAN, HSE06, dielectric-dependent hybrid and spin–orbit levels of a strained layer in the DFT code, 2 runs (20 atoms): 140 to 380 s each on 16 vCPUs (AMD EPYC, Intel Xeon).", "r²SCAN relaxation of the superlattice (120 atoms): 335 s on 16 vCPUs (AMD EPYC)."]}